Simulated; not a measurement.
{"series": "Grain boundaries in Zr (hcp): twins by 180° about the boundary's normal", "what_changes": "the plane", "about": "These values are gathered from the members' own records, and the series may have further members that aren't given here. A pair of members is compared in the methods that have both. The methods disagree on it if two put it in opposite orders, each by more than any stated margin, and it's otherwise too close to tell if one is within that margin. Signs are counted likewise. A percentage is null where the mean size is within the margin. Agreement between methods doesn't show that they're right.", "quantities": [{"quantity": "the boundary's energy, in J/m²", "methods_and_checks": ["DFT at 0 K in the DFT code, on the lowest form that a search with potentials found, but for any that was set aside. r²SCAN relaxed it, and PBEsol and RPBE are single points, scaled to their own bulk volumes. The parted faces keep the boundary's repeat, with no larger reconstruction, and may keep part of the boundary. This sort missed its lab check, of clean boundaries in metals. The median of three of our higher-energy boundaries stood for a polycrystal. The energies were measured hot, and ours are at 0 K. Works of separation are unchecked."], "members": [{"member": "(10-11)[1-210] symmetric tilt boundary", "note": "In our r²SCAN single points the ω phase lies about 15 meV an atom below hcp, so an ω-like core would be favoured.", "r²SCAN": 0.104, "PBEsol": 0.091, "RPBE": 0.106}, {"member": "(11-21)[1-100] symmetric tilt boundary", "note": "In our r²SCAN single points the ω phase lies about 15 meV an atom below hcp, so an ω-like core would be favoured.", "r²SCAN": 0.258, "PBEsol": 0.228, "RPBE": 0.243}, {"member": "(10-13)[1-210] symmetric tilt boundary", "note": "In our r²SCAN single points the ω phase lies about 15 meV an atom below hcp, so an ω-like core would be favoured. With all its atoms free, the cleaved cell's thin grains or its second boundary changed, and r²SCAN's work of separation was 3.16 J/m². So the half of it around that boundary was held, which can leave the work a few per cent high.", "r²SCAN": 0.324, "PBEsol": 0.251, "RPBE": 0.284}, {"member": "(11-22)[1-100] symmetric tilt boundary", "note": "In our r²SCAN single points the ω phase lies about 15 meV an atom below hcp, so an ω-like core would be favoured. A lower candidate was set aside, since its grains had distorted to their middles or its relaxation hadn't ended. With all its atoms free, the cleaved cell's thin grains or its second boundary changed, and r²SCAN's work of separation was 3.42 J/m². So the half of it around that boundary was held, which can leave the work a few per cent high. 60% of the cell's atoms fit neither grain, so this is a wide layer, perhaps of another phase, whose energy needn't be a sharp boundary's and may depend on the cell.", "r²SCAN": 0.196, "PBEsol": 0.226, "RPBE": 0.237}, {"member": "(20-21)[1-210] symmetric tilt boundary", "note": "In our r²SCAN single points the ω phase lies about 15 meV an atom below hcp, so an ω-like core would be favoured.", "r²SCAN": 0.397, "PBEsol": 0.308, "RPBE": 0.347}, {"member": "(11-23)[1-100] symmetric tilt boundary", "note": "In our r²SCAN single points the ω phase lies about 15 meV an atom below hcp, so an ω-like core would be favoured. A lower candidate was set aside, since its grains had distorted to their middles or its relaxation hadn't ended. The grains are distorted even in their middles (an atom's neighbours lie up to 0.14 Å from their places), so the two boundaries interact. 52% of the cell's atoms fit neither grain, so this is a wide layer, perhaps of another phase, whose energy needn't be a sharp boundary's and may depend on the cell.", "r²SCAN": 0.68, "PBEsol": 0.68, "RPBE": 0.671}, {"member": "(10-14)[1-210] symmetric tilt boundary", "note": "In our r²SCAN single points the ω phase lies about 15 meV an atom below hcp, so an ω-like core would be favoured. With all its atoms free, the cleaved cell's thin grains or its second boundary changed, and r²SCAN's work of separation was 2.72 J/m². So the half of it around that boundary was held, which can leave the work a few per cent high. The grains are distorted even in their middles (an atom's neighbours lie up to 0.34 Å from their places), so the two boundaries interact. 59% of the cell's atoms fit neither grain, so this is a wide layer, perhaps of another phase, whose energy needn't be a sharp boundary's and may depend on the cell.", "r²SCAN": 0.676, "PBEsol": 0.599, "RPBE": 0.622}, {"member": "(20-23)[1-210] symmetric tilt boundary", "note": "In our r²SCAN single points the ω phase lies about 15 meV an atom below hcp, so an ω-like core would be favoured. With all its atoms free, the cleaved cell's thin grains or its second boundary changed, and r²SCAN's work of separation was 2.66 J/m². So the half of it around that boundary was held, which can leave the work a few per cent high. The grains are distorted even in their middles (an atom's neighbours lie up to 0.13 Å from their places), so the two boundaries interact. ", "r²SCAN": 0.572, "PBEsol": 0.504, "RPBE": 0.526}, {"member": "Σ7 (21-30)[0001] symmetric tilt boundary", "note": "In our r²SCAN single points the ω phase lies about 15 meV an atom below hcp, so an ω-like core would be favoured. Few or none of the search's random starts led straight to this form, so a lower one may well exist. With all its atoms free, the cleaved cell's thin grains or its second boundary changed, and r²SCAN's work of separation was 2.61 J/m². So the half of it around that boundary was held, which can leave the work a few per cent high. The grains are distorted even in their middles (an atom's neighbours lie up to 0.22 Å from their places), so the two boundaries interact. ", "r²SCAN": 0.507, "PBEsol": 0.462, "RPBE": 0.485}, {"member": "(21-31) twin boundary", "note": "In our r²SCAN single points the ω phase lies about 15 meV an atom below hcp, so an ω-like core would be favoured. The grains are distorted even in their middles (an atom's neighbours lie up to 0.22 Å from their places), so the two boundaries interact. 57% of the cell's atoms fit neither grain, so this is a wide layer, perhaps of another phase, whose energy needn't be a sharp boundary's and may depend on the cell.", "r²SCAN": 0.616, "PBEsol": 0.588, "RPBE": 0.603}, {"member": "(11-24)[1-100] symmetric tilt boundary", "note": "In our r²SCAN single points the ω phase lies about 15 meV an atom below hcp, so an ω-like core would be favoured. A lower candidate was set aside, since its grains had distorted to their middles or its relaxation hadn't ended. With all its atoms free, the cleaved cell's thin grains or its second boundary changed, and r²SCAN's work of separation was 2.90 J/m². So the half of it around that boundary was held, which can leave the work a few per cent high. The grains are distorted even in their middles (an atom's neighbours lie up to 0.15 Å from their places), so the two boundaries interact. 54% of the cell's atoms fit neither grain, so this is a wide layer, perhaps of another phase, whose energy needn't be a sharp boundary's and may depend on the cell.", "r²SCAN": 0.494, "PBEsol": 0.52, "RPBE": 0.514}, {"member": "(21-32) twin boundary", "note": "In our r²SCAN single points the ω phase lies about 15 meV an atom below hcp, so an ω-like core would be favoured.", "r²SCAN": 0.666, "PBEsol": 0.614, "RPBE": 0.639}, {"member": "(30-31)[1-210] symmetric tilt boundary", "note": "In our r²SCAN single points the ω phase lies about 15 meV an atom below hcp, so an ω-like core would be favoured. Few or none of the search's random starts led straight to this form, so a lower one may well exist. With all its atoms free, the cleaved cell's thin grains or its second boundary changed, and r²SCAN's work of separation was 2.46 J/m². So the half of it around that boundary was held, which can leave the work a few per cent high. The grains are distorted even in their middles (an atom's neighbours lie up to 0.21 Å from their places), so the two boundaries interact. ", "r²SCAN": 0.547, "PBEsol": 0.474, "RPBE": 0.504}, {"member": "(21-33) twin boundary", "note": "In our r²SCAN single points the ω phase lies about 15 meV an atom below hcp, so an ω-like core would be favoured. The grains are distorted even in their middles (an atom's neighbours lie up to 0.16 Å from their places), so the two boundaries interact. ", "r²SCAN": 0.67, "PBEsol": 0.603, "RPBE": 0.608}, {"member": "(30-32)[1-210] symmetric tilt boundary", "note": "In our r²SCAN single points the ω phase lies about 15 meV an atom below hcp, so an ω-like core would be favoured. Few or none of the search's random starts led straight to this form, so a lower one may well exist. The grains are distorted even in their middles (an atom's neighbours lie up to 0.15 Å from their places), so the two boundaries interact. ", "r²SCAN": 0.546, "PBEsol": 0.466, "RPBE": 0.502}, {"member": "(21-34) twin boundary", "note": "In our r²SCAN single points the ω phase lies about 15 meV an atom below hcp, so an ω-like core would be favoured. The grains are distorted even in their middles (an atom's neighbours lie up to 0.16 Å from their places), so the two boundaries interact. 56% of the cell's atoms fit neither grain, so this is a wide layer, perhaps of another phase, whose energy needn't be a sharp boundary's and may depend on the cell.", "r²SCAN": 0.66, "PBEsol": 0.594, "RPBE": 0.627}, {"member": "(22-41)[1-100] symmetric tilt boundary", "note": "In our r²SCAN single points the ω phase lies about 15 meV an atom below hcp, so an ω-like core would be favoured. The grains are distorted even in their middles (an atom's neighbours lie up to 0.18 Å from their places), so the two boundaries interact. 52% of the cell's atoms fit neither grain, so this is a wide layer, perhaps of another phase, whose energy needn't be a sharp boundary's and may depend on the cell.", "r²SCAN": 0.556, "PBEsol": 0.511, "RPBE": 0.532}, {"member": "Σ13 (31-40)[0001] symmetric tilt boundary", "note": "In our r²SCAN single points the ω phase lies about 15 meV an atom below hcp, so an ω-like core would be favoured. With all its atoms free, the cleaved cell's thin grains or its second boundary changed, and r²SCAN's work of separation was 2.62 J/m². So the half of it around that boundary was held, which can leave the work a few per cent high. The grains are distorted even in their middles (an atom's neighbours lie up to 0.17 Å from their places), so the two boundaries interact. 53% of the cell's atoms fit neither grain, so this is a wide layer, perhaps of another phase, whose energy needn't be a sharp boundary's and may depend on the cell.", "r²SCAN": 0.5, "PBEsol": 0.459, "RPBE": 0.493}, {"member": "(31-41) twin boundary", "note": "In our r²SCAN single points the ω phase lies about 15 meV an atom below hcp, so an ω-like core would be favoured. Few or none of the search's random starts led straight to this form, so a lower one may well exist. The grains are distorted even in their middles (an atom's neighbours lie up to 0.17 Å from their places), so the two boundaries interact. 59% of the cell's atoms fit neither grain, so this is a wide layer, perhaps of another phase, whose energy needn't be a sharp boundary's and may depend on the cell.", "r²SCAN": 0.504, "PBEsol": 0.499, "RPBE": 0.524}, {"member": "(30-34)[1-210] symmetric tilt boundary", "note": "In our r²SCAN single points the ω phase lies about 15 meV an atom below hcp, so an ω-like core would be favoured. The grains are distorted even in their middles (an atom's neighbours lie up to 0.14 Å from their places), so the two boundaries interact. ", "r²SCAN": 0.566, "PBEsol": 0.501, "RPBE": 0.521}, {"member": "(31-42) twin boundary", "note": "In our r²SCAN single points the ω phase lies about 15 meV an atom below hcp, so an ω-like core would be favoured. The grains are distorted even in their middles (an atom's neighbours lie up to 0.20 Å from their places), so the two boundaries interact. 58% of the cell's atoms fit neither grain, so this is a wide layer, perhaps of another phase, whose energy needn't be a sharp boundary's and may depend on the cell.", "r²SCAN": 0.632, "PBEsol": 0.601, "RPBE": 0.617}, {"member": "(22-43)[1-100] symmetric tilt boundary", "note": "In our r²SCAN single points the ω phase lies about 15 meV an atom below hcp, so an ω-like core would be favoured. The grains are distorted even in their middles (an atom's neighbours lie up to 0.16 Å from their places), so the two boundaries interact. 50% of the cell's atoms fit neither grain, so this is a wide layer, perhaps of another phase, whose energy needn't be a sharp boundary's and may depend on the cell.", "r²SCAN": 0.611, "PBEsol": 0.55, "RPBE": 0.573}, {"member": "(31-43) twin boundary", "note": "In our r²SCAN single points the ω phase lies about 15 meV an atom below hcp, so an ω-like core would be favoured. With all its atoms free, the cleaved cell's thin grains or its second boundary changed, and r²SCAN's work of separation was 2.37 J/m². So the half of it around that boundary was held, which can leave the work a few per cent high. The grains are distorted even in their middles (an atom's neighbours lie up to 0.21 Å from their places), so the two boundaries interact. 56% of the cell's atoms fit neither grain, so this is a wide layer, perhaps of another phase, whose energy needn't be a sharp boundary's and may depend on the cell.", "r²SCAN": 0.618, "PBEsol": 0.579, "RPBE": 0.605}, {"member": "(31-44) twin boundary", "note": "In our r²SCAN single points the ω phase lies about 15 meV an atom below hcp, so an ω-like core would be favoured. Few or none of the search's random starts led straight to this form, so a lower one may well exist. With all its atoms free, the cleaved cell's thin grains or its second boundary changed, and r²SCAN's work of separation was 2.43 J/m². So the half of it around that boundary was held, which can leave the work a few per cent high. The grains are distorted even in their middles (an atom's neighbours lie up to 0.20 Å from their places), so the two boundaries interact. 55% of the cell's atoms fit neither grain, so this is a wide layer, perhaps of another phase, whose energy needn't be a sharp boundary's and may depend on the cell.", "r²SCAN": 0.689, "PBEsol": 0.652, "RPBE": 0.668}, {"member": "Σ19 (32-50)[0001] symmetric tilt boundary", "note": "In our r²SCAN single points the ω phase lies about 15 meV an atom below hcp, so an ω-like core would be favoured. Few or none of the search's random starts led straight to this form, so a lower one may well exist. A lower candidate was set aside, since its grains had distorted to their middles or its relaxation hadn't ended. With all its atoms free, the cleaved cell's thin grains or its second boundary changed, and r²SCAN's work of separation was 2.81 J/m². So the half of it around that boundary was held, which can leave the work a few per cent high. The grains are distorted even in their middles (an atom's neighbours lie up to 0.20 Å from their places), so the two boundaries interact. ", "r²SCAN": 0.505, "PBEsol": 0.462, "RPBE": 0.47}, {"member": "(32-51) twin boundary", "note": "In our r²SCAN single points the ω phase lies about 15 meV an atom below hcp, so an ω-like core would be favoured. The grains are distorted even in their middles (an atom's neighbours lie up to 0.13 Å from their places), so the two boundaries interact. ", "r²SCAN": 0.635, "PBEsol": 0.583, "RPBE": 0.595}, {"member": "(32-52) twin boundary", "note": "In our r²SCAN single points the ω phase lies about 15 meV an atom below hcp, so an ω-like core would be favoured. Few or none of the search's random starts led straight to this form, so a lower one may well exist. A lower candidate was set aside, since its grains had distorted to their middles or its relaxation hadn't ended. With all its atoms free, the cleaved cell's thin grains or its second boundary changed, and r²SCAN's work of separation was 2.45 J/m². So the half of it around that boundary was held, which can leave the work a few per cent high. The grains are distorted even in their middles (an atom's neighbours lie up to 0.25 Å from their places), so the two boundaries interact. ", "r²SCAN": 0.621, "PBEsol": 0.542, "RPBE": 0.578}, {"member": "Σ7 (41-50)[0001] symmetric tilt boundary", "note": "In our r²SCAN single points the ω phase lies about 15 meV an atom below hcp, so an ω-like core would be favoured. Few or none of the search's random starts led straight to this form, so a lower one may well exist. With all its atoms free, the cleaved cell's thin grains or its second boundary changed, and r²SCAN's work of separation was 2.58 J/m². So the half of it around that boundary was held, which can leave the work a few per cent high. The grains are distorted even in their middles (an atom's neighbours lie up to 0.31 Å from their places), so the two boundaries interact. 69% of the cell's atoms fit neither grain, so this is a wide layer, perhaps of another phase, whose energy needn't be a sharp boundary's and may depend on the cell.", "r²SCAN": 0.525, "PBEsol": 0.451, "RPBE": 0.518}, {"member": "(32-53) twin boundary", "note": "In our r²SCAN single points the ω phase lies about 15 meV an atom below hcp, so an ω-like core would be favoured. Few or none of the search's random starts led straight to this form, so a lower one may well exist. A lower candidate was set aside, since its grains had distorted to their middles or its relaxation hadn't ended. The grains are distorted even in their middles (an atom's neighbours lie up to 0.18 Å from their places), so the two boundaries interact. ", "r²SCAN": 0.631, "PBEsol": 0.575, "RPBE": 0.596}], "agreement": {"margin": 0.02, "all methods": {"on_each_member's_sign": {"agree": 29, "disagree": 0}, "on_each_pair's_order": {"agree": 314, "disagree": 6, "too_close_to_tell": 86}}, "PBEsol against r²SCAN": {"on_each_member's_sign": {"agree": 29, "disagree": 0}, "on_each_pair's_order": {"agree": 320, "disagree": 6, "too_close_to_tell": 80}, "mean_difference": -0.046, "mean_absolute_difference_as_percent_of_the_mean_size": 9.3, "mean_absolute_difference_in_changes_between_members_as_percent_of_their_mean_size": 21.9}, "RPBE against r²SCAN": {"on_each_member's_sign": {"agree": 29, "disagree": 0}, "on_each_pair's_order": {"agree": 323, "disagree": 1, "too_close_to_tell": 82}, "mean_difference": -0.0241, "mean_absolute_difference_as_percent_of_the_mean_size": 5.6, "mean_absolute_difference_in_changes_between_members_as_percent_of_their_mean_size": 17.2}}}, {"quantity": "the work of separation, in J/m²", "methods_and_checks": ["DFT at 0 K in the DFT code, on the lowest form that a search with potentials found, but for any that was set aside. r²SCAN relaxed it, and PBEsol and RPBE are single points, scaled to their own bulk volumes. The parted faces keep the boundary's repeat, with no larger reconstruction, and may keep part of the boundary. This sort missed its lab check, of clean boundaries in metals. The median of three of our higher-energy boundaries stood for a polycrystal. The energies were measured hot, and ours are at 0 K. Works of separation are unchecked."], "members": [{"member": "(10-11)[1-210] symmetric tilt boundary", "note": "In our r²SCAN single points the ω phase lies about 15 meV an atom below hcp, so an ω-like core would be favoured.", "r²SCAN": 3.3, "PBEsol": 3.4, "RPBE": 2.84}, {"member": "(11-21)[1-100] symmetric tilt boundary", "note": "In our r²SCAN single points the ω phase lies about 15 meV an atom below hcp, so an ω-like core would be favoured.", "r²SCAN": 3.42, "PBEsol": 3.59, "RPBE": 2.98}, {"member": "(10-13)[1-210] symmetric tilt boundary", "note": "In our r²SCAN single points the ω phase lies about 15 meV an atom below hcp, so an ω-like core would be favoured. With all its atoms free, the cleaved cell's thin grains or its second boundary changed, and r²SCAN's work of separation was 3.16 J/m². So the half of it around that boundary was held, which can leave the work a few per cent high.", "r²SCAN": 3.41, "PBEsol": 3.6, "RPBE": 2.99}, {"member": "(11-22)[1-100] symmetric tilt boundary", "note": "In our r²SCAN single points the ω phase lies about 15 meV an atom below hcp, so an ω-like core would be favoured. A lower candidate was set aside, since its grains had distorted to their middles or its relaxation hadn't ended. With all its atoms free, the cleaved cell's thin grains or its second boundary changed, and r²SCAN's work of separation was 3.42 J/m². So the half of it around that boundary was held, which can leave the work a few per cent high. 60% of the cell's atoms fit neither grain, so this is a wide layer, perhaps of another phase, whose energy needn't be a sharp boundary's and may depend on the cell.", "r²SCAN": 3.52, "PBEsol": 3.59, "RPBE": 3.01}, {"member": "(20-21)[1-210] symmetric tilt boundary", "note": "In our r²SCAN single points the ω phase lies about 15 meV an atom below hcp, so an ω-like core would be favoured.", "r²SCAN": 3.13, "PBEsol": 3.33, "RPBE": 2.74}, {"member": "(11-23)[1-100] symmetric tilt boundary", "note": "In our r²SCAN single points the ω phase lies about 15 meV an atom below hcp, so an ω-like core would be favoured. A lower candidate was set aside, since its grains had distorted to their middles or its relaxation hadn't ended. The grains are distorted even in their middles (an atom's neighbours lie up to 0.14 Å from their places), so the two boundaries interact. 52% of the cell's atoms fit neither grain, so this is a wide layer, perhaps of another phase, whose energy needn't be a sharp boundary's and may depend on the cell.", "r²SCAN": 3.14, "PBEsol": 3.21, "RPBE": 2.64}, {"member": "(10-14)[1-210] symmetric tilt boundary", "note": "In our r²SCAN single points the ω phase lies about 15 meV an atom below hcp, so an ω-like core would be favoured. With all its atoms free, the cleaved cell's thin grains or its second boundary changed, and r²SCAN's work of separation was 2.72 J/m². So the half of it around that boundary was held, which can leave the work a few per cent high. The grains are distorted even in their middles (an atom's neighbours lie up to 0.34 Å from their places), so the two boundaries interact. 59% of the cell's atoms fit neither grain, so this is a wide layer, perhaps of another phase, whose energy needn't be a sharp boundary's and may depend on the cell.", "r²SCAN": 3.07, "PBEsol": 3.24, "RPBE": 2.64}, {"member": "(20-23)[1-210] symmetric tilt boundary", "note": "In our r²SCAN single points the ω phase lies about 15 meV an atom below hcp, so an ω-like core would be favoured. With all its atoms free, the cleaved cell's thin grains or its second boundary changed, and r²SCAN's work of separation was 2.66 J/m². So the half of it around that boundary was held, which can leave the work a few per cent high. The grains are distorted even in their middles (an atom's neighbours lie up to 0.13 Å from their places), so the two boundaries interact. ", "r²SCAN": 2.98, "PBEsol": 3.15, "RPBE": 2.58}, {"member": "Σ7 (21-30)[0001] symmetric tilt boundary", "note": "In our r²SCAN single points the ω phase lies about 15 meV an atom below hcp, so an ω-like core would be favoured. Few or none of the search's random starts led straight to this form, so a lower one may well exist. With all its atoms free, the cleaved cell's thin grains or its second boundary changed, and r²SCAN's work of separation was 2.61 J/m². So the half of it around that boundary was held, which can leave the work a few per cent high. The grains are distorted even in their middles (an atom's neighbours lie up to 0.22 Å from their places), so the two boundaries interact. ", "r²SCAN": 3.18, "PBEsol": 3.4, "RPBE": 2.76}, {"member": "(21-31) twin boundary", "note": "In our r²SCAN single points the ω phase lies about 15 meV an atom below hcp, so an ω-like core would be favoured. The grains are distorted even in their middles (an atom's neighbours lie up to 0.22 Å from their places), so the two boundaries interact. 57% of the cell's atoms fit neither grain, so this is a wide layer, perhaps of another phase, whose energy needn't be a sharp boundary's and may depend on the cell.", "r²SCAN": 3.0, "PBEsol": 3.17, "RPBE": 2.56}, {"member": "(11-24)[1-100] symmetric tilt boundary", "note": "In our r²SCAN single points the ω phase lies about 15 meV an atom below hcp, so an ω-like core would be favoured. A lower candidate was set aside, since its grains had distorted to their middles or its relaxation hadn't ended. With all its atoms free, the cleaved cell's thin grains or its second boundary changed, and r²SCAN's work of separation was 2.90 J/m². So the half of it around that boundary was held, which can leave the work a few per cent high. The grains are distorted even in their middles (an atom's neighbours lie up to 0.15 Å from their places), so the two boundaries interact. 54% of the cell's atoms fit neither grain, so this is a wide layer, perhaps of another phase, whose energy needn't be a sharp boundary's and may depend on the cell.", "r²SCAN": 3.36, "PBEsol": 3.46, "RPBE": 2.85}, {"member": "(21-32) twin boundary", "note": "In our r²SCAN single points the ω phase lies about 15 meV an atom below hcp, so an ω-like core would be favoured.", "r²SCAN": 2.99, "PBEsol": 3.18, "RPBE": 2.57}, {"member": "(30-31)[1-210] symmetric tilt boundary", "note": "In our r²SCAN single points the ω phase lies about 15 meV an atom below hcp, so an ω-like core would be favoured. Few or none of the search's random starts led straight to this form, so a lower one may well exist. With all its atoms free, the cleaved cell's thin grains or its second boundary changed, and r²SCAN's work of separation was 2.46 J/m². So the half of it around that boundary was held, which can leave the work a few per cent high. The grains are distorted even in their middles (an atom's neighbours lie up to 0.21 Å from their places), so the two boundaries interact. ", "r²SCAN": 3.12, "PBEsol": 3.31, "RPBE": 2.72}, {"member": "(21-33) twin boundary", "note": "In our r²SCAN single points the ω phase lies about 15 meV an atom below hcp, so an ω-like core would be favoured. The grains are distorted even in their middles (an atom's neighbours lie up to 0.16 Å from their places), so the two boundaries interact. ", "r²SCAN": 3.01, "PBEsol": 3.16, "RPBE": 2.59}, {"member": "(30-32)[1-210] symmetric tilt boundary", "note": "In our r²SCAN single points the ω phase lies about 15 meV an atom below hcp, so an ω-like core would be favoured. Few or none of the search's random starts led straight to this form, so a lower one may well exist. The grains are distorted even in their middles (an atom's neighbours lie up to 0.15 Å from their places), so the two boundaries interact. ", "r²SCAN": 2.94, "PBEsol": 3.16, "RPBE": 2.56}, {"member": "(21-34) twin boundary", "note": "In our r²SCAN single points the ω phase lies about 15 meV an atom below hcp, so an ω-like core would be favoured. The grains are distorted even in their middles (an atom's neighbours lie up to 0.16 Å from their places), so the two boundaries interact. 56% of the cell's atoms fit neither grain, so this is a wide layer, perhaps of another phase, whose energy needn't be a sharp boundary's and may depend on the cell.", "r²SCAN": 3.1, "PBEsol": 3.25, "RPBE": 2.64}, {"member": "(22-41)[1-100] symmetric tilt boundary", "note": "In our r²SCAN single points the ω phase lies about 15 meV an atom below hcp, so an ω-like core would be favoured. The grains are distorted even in their middles (an atom's neighbours lie up to 0.18 Å from their places), so the two boundaries interact. 52% of the cell's atoms fit neither grain, so this is a wide layer, perhaps of another phase, whose energy needn't be a sharp boundary's and may depend on the cell.", "r²SCAN": 3.04, "PBEsol": 3.26, "RPBE": 2.64}, {"member": "Σ13 (31-40)[0001] symmetric tilt boundary", "note": "In our r²SCAN single points the ω phase lies about 15 meV an atom below hcp, so an ω-like core would be favoured. With all its atoms free, the cleaved cell's thin grains or its second boundary changed, and r²SCAN's work of separation was 2.62 J/m². So the half of it around that boundary was held, which can leave the work a few per cent high. The grains are distorted even in their middles (an atom's neighbours lie up to 0.17 Å from their places), so the two boundaries interact. 53% of the cell's atoms fit neither grain, so this is a wide layer, perhaps of another phase, whose energy needn't be a sharp boundary's and may depend on the cell.", "r²SCAN": 3.26, "PBEsol": 3.48, "RPBE": 2.82}, {"member": "(31-41) twin boundary", "note": "In our r²SCAN single points the ω phase lies about 15 meV an atom below hcp, so an ω-like core would be favoured. Few or none of the search's random starts led straight to this form, so a lower one may well exist. The grains are distorted even in their middles (an atom's neighbours lie up to 0.17 Å from their places), so the two boundaries interact. 59% of the cell's atoms fit neither grain, so this is a wide layer, perhaps of another phase, whose energy needn't be a sharp boundary's and may depend on the cell.", "r²SCAN": 3.1, "PBEsol": 3.24, "RPBE": 2.63}, {"member": "(30-34)[1-210] symmetric tilt boundary", "note": "In our r²SCAN single points the ω phase lies about 15 meV an atom below hcp, so an ω-like core would be favoured. The grains are distorted even in their middles (an atom's neighbours lie up to 0.14 Å from their places), so the two boundaries interact. ", "r²SCAN": 2.92, "PBEsol": 3.09, "RPBE": 2.53}, {"member": "(31-42) twin boundary", "note": "In our r²SCAN single points the ω phase lies about 15 meV an atom below hcp, so an ω-like core would be favoured. The grains are distorted even in their middles (an atom's neighbours lie up to 0.20 Å from their places), so the two boundaries interact. 58% of the cell's atoms fit neither grain, so this is a wide layer, perhaps of another phase, whose energy needn't be a sharp boundary's and may depend on the cell.", "r²SCAN": 2.99, "PBEsol": 3.15, "RPBE": 2.55}, {"member": "(22-43)[1-100] symmetric tilt boundary", "note": "In our r²SCAN single points the ω phase lies about 15 meV an atom below hcp, so an ω-like core would be favoured. The grains are distorted even in their middles (an atom's neighbours lie up to 0.16 Å from their places), so the two boundaries interact. 50% of the cell's atoms fit neither grain, so this is a wide layer, perhaps of another phase, whose energy needn't be a sharp boundary's and may depend on the cell.", "r²SCAN": 3.11, "PBEsol": 3.28, "RPBE": 2.68}, {"member": "(31-43) twin boundary", "note": "In our r²SCAN single points the ω phase lies about 15 meV an atom below hcp, so an ω-like core would be favoured. With all its atoms free, the cleaved cell's thin grains or its second boundary changed, and r²SCAN's work of separation was 2.37 J/m². So the half of it around that boundary was held, which can leave the work a few per cent high. The grains are distorted even in their middles (an atom's neighbours lie up to 0.21 Å from their places), so the two boundaries interact. 56% of the cell's atoms fit neither grain, so this is a wide layer, perhaps of another phase, whose energy needn't be a sharp boundary's and may depend on the cell.", "r²SCAN": 3.02, "PBEsol": 3.18, "RPBE": 2.58}, {"member": "(31-44) twin boundary", "note": "In our r²SCAN single points the ω phase lies about 15 meV an atom below hcp, so an ω-like core would be favoured. Few or none of the search's random starts led straight to this form, so a lower one may well exist. With all its atoms free, the cleaved cell's thin grains or its second boundary changed, and r²SCAN's work of separation was 2.43 J/m². So the half of it around that boundary was held, which can leave the work a few per cent high. The grains are distorted even in their middles (an atom's neighbours lie up to 0.20 Å from their places), so the two boundaries interact. 55% of the cell's atoms fit neither grain, so this is a wide layer, perhaps of another phase, whose energy needn't be a sharp boundary's and may depend on the cell.", "r²SCAN": 2.95, "PBEsol": 3.07, "RPBE": 2.5}, {"member": "Σ19 (32-50)[0001] symmetric tilt boundary", "note": "In our r²SCAN single points the ω phase lies about 15 meV an atom below hcp, so an ω-like core would be favoured. Few or none of the search's random starts led straight to this form, so a lower one may well exist. A lower candidate was set aside, since its grains had distorted to their middles or its relaxation hadn't ended. With all its atoms free, the cleaved cell's thin grains or its second boundary changed, and r²SCAN's work of separation was 2.81 J/m². So the half of it around that boundary was held, which can leave the work a few per cent high. The grains are distorted even in their middles (an atom's neighbours lie up to 0.20 Å from their places), so the two boundaries interact. ", "r²SCAN": 3.13, "PBEsol": 3.35, "RPBE": 2.73}, {"member": "(32-51) twin boundary", "note": "In our r²SCAN single points the ω phase lies about 15 meV an atom below hcp, so an ω-like core would be favoured. The grains are distorted even in their middles (an atom's neighbours lie up to 0.13 Å from their places), so the two boundaries interact. ", "r²SCAN": 2.94, "PBEsol": 3.16, "RPBE": 2.54}, {"member": "(32-52) twin boundary", "note": "In our r²SCAN single points the ω phase lies about 15 meV an atom below hcp, so an ω-like core would be favoured. Few or none of the search's random starts led straight to this form, so a lower one may well exist. A lower candidate was set aside, since its grains had distorted to their middles or its relaxation hadn't ended. With all its atoms free, the cleaved cell's thin grains or its second boundary changed, and r²SCAN's work of separation was 2.45 J/m². So the half of it around that boundary was held, which can leave the work a few per cent high. The grains are distorted even in their middles (an atom's neighbours lie up to 0.25 Å from their places), so the two boundaries interact. ", "r²SCAN": 3.05, "PBEsol": 3.28, "RPBE": 2.65}, {"member": "Σ7 (41-50)[0001] symmetric tilt boundary", "note": "In our r²SCAN single points the ω phase lies about 15 meV an atom below hcp, so an ω-like core would be favoured. Few or none of the search's random starts led straight to this form, so a lower one may well exist. With all its atoms free, the cleaved cell's thin grains or its second boundary changed, and r²SCAN's work of separation was 2.58 J/m². So the half of it around that boundary was held, which can leave the work a few per cent high. The grains are distorted even in their middles (an atom's neighbours lie up to 0.31 Å from their places), so the two boundaries interact. 69% of the cell's atoms fit neither grain, so this is a wide layer, perhaps of another phase, whose energy needn't be a sharp boundary's and may depend on the cell.", "r²SCAN": 3.37, "PBEsol": 3.57, "RPBE": 2.92}, {"member": "(32-53) twin boundary", "note": "In our r²SCAN single points the ω phase lies about 15 meV an atom below hcp, so an ω-like core would be favoured. Few or none of the search's random starts led straight to this form, so a lower one may well exist. A lower candidate was set aside, since its grains had distorted to their middles or its relaxation hadn't ended. The grains are distorted even in their middles (an atom's neighbours lie up to 0.18 Å from their places), so the two boundaries interact. ", "r²SCAN": 3.04, "PBEsol": 3.23, "RPBE": 2.62}], "agreement": {"margin": 0.04, "all methods": {"on_each_member's_sign": {"agree": 29, "disagree": 0}, "on_each_pair's_order": {"agree": 296, "disagree": 2, "too_close_to_tell": 108}}, "PBEsol against r²SCAN": {"on_each_member's_sign": {"agree": 29, "disagree": 0}, "on_each_pair's_order": {"agree": 305, "disagree": 2, "too_close_to_tell": 99}, "mean_difference": 0.171, "mean_absolute_difference_as_percent_of_the_mean_size": 5.5, "mean_absolute_difference_in_changes_between_members_as_percent_of_their_mean_size": 27.4}, "RPBE against r²SCAN": {"on_each_member's_sign": {"agree": 29, "disagree": 0}, "on_each_pair's_order": {"agree": 304, "disagree": 0, "too_close_to_tell": 102}, "mean_difference": -0.432, "mean_absolute_difference_as_percent_of_the_mean_size": 13.8, "mean_absolute_difference_in_changes_between_members_as_percent_of_their_mean_size": 21.3}}}, {"quantity": "the excess volume, in Å³/Å²", "methods_and_checks": ["DFT at 0 K in the DFT code, on the lowest form that a search with potentials found, but for any that was set aside. r²SCAN relaxed it, and PBEsol and RPBE are single points, scaled to their own bulk volumes. The parted faces keep the boundary's repeat, with no larger reconstruction, and may keep part of the boundary. This sort missed its lab check, of clean boundaries in metals. The median of three of our higher-energy boundaries stood for a polycrystal. The energies were measured hot, and ours are at 0 K. Works of separation are unchecked."], "members": [{"member": "(10-11)[1-210] symmetric tilt boundary", "note": "In our r²SCAN single points the ω phase lies about 15 meV an atom below hcp, so an ω-like core would be favoured.", "r²SCAN": 0.06}, {"member": "(11-21)[1-100] symmetric tilt boundary", "note": "In our r²SCAN single points the ω phase lies about 15 meV an atom below hcp, so an ω-like core would be favoured.", "r²SCAN": -0.05}, {"member": "(10-13)[1-210] symmetric tilt boundary", "note": "In our r²SCAN single points the ω phase lies about 15 meV an atom below hcp, so an ω-like core would be favoured. With all its atoms free, the cleaved cell's thin grains or its second boundary changed, and r²SCAN's work of separation was 3.16 J/m². So the half of it around that boundary was held, which can leave the work a few per cent high.", "r²SCAN": 0.0}, {"member": "(11-22)[1-100] symmetric tilt boundary", "note": "In our r²SCAN single points the ω phase lies about 15 meV an atom below hcp, so an ω-like core would be favoured. A lower candidate was set aside, since its grains had distorted to their middles or its relaxation hadn't ended. With all its atoms free, the cleaved cell's thin grains or its second boundary changed, and r²SCAN's work of separation was 3.42 J/m². So the half of it around that boundary was held, which can leave the work a few per cent high. 60% of the cell's atoms fit neither grain, so this is a wide layer, perhaps of another phase, whose energy needn't be a sharp boundary's and may depend on the cell.", "r²SCAN": 0.06}, {"member": "(20-21)[1-210] symmetric tilt boundary", "note": "In our r²SCAN single points the ω phase lies about 15 meV an atom below hcp, so an ω-like core would be favoured.", "r²SCAN": -0.04}, {"member": "(11-23)[1-100] symmetric tilt boundary", "note": "In our r²SCAN single points the ω phase lies about 15 meV an atom below hcp, so an ω-like core would be favoured. A lower candidate was set aside, since its grains had distorted to their middles or its relaxation hadn't ended. The grains are distorted even in their middles (an atom's neighbours lie up to 0.14 Å from their places), so the two boundaries interact. 52% of the cell's atoms fit neither grain, so this is a wide layer, perhaps of another phase, whose energy needn't be a sharp boundary's and may depend on the cell.", "r²SCAN": 0.14}, {"member": "(10-14)[1-210] symmetric tilt boundary", "note": "In our r²SCAN single points the ω phase lies about 15 meV an atom below hcp, so an ω-like core would be favoured. With all its atoms free, the cleaved cell's thin grains or its second boundary changed, and r²SCAN's work of separation was 2.72 J/m². So the half of it around that boundary was held, which can leave the work a few per cent high. The grains are distorted even in their middles (an atom's neighbours lie up to 0.34 Å from their places), so the two boundaries interact. 59% of the cell's atoms fit neither grain, so this is a wide layer, perhaps of another phase, whose energy needn't be a sharp boundary's and may depend on the cell.", "r²SCAN": -0.02}, {"member": "(20-23)[1-210] symmetric tilt boundary", "note": "In our r²SCAN single points the ω phase lies about 15 meV an atom below hcp, so an ω-like core would be favoured. With all its atoms free, the cleaved cell's thin grains or its second boundary changed, and r²SCAN's work of separation was 2.66 J/m². So the half of it around that boundary was held, which can leave the work a few per cent high. The grains are distorted even in their middles (an atom's neighbours lie up to 0.13 Å from their places), so the two boundaries interact. ", "r²SCAN": 0.04}, {"member": "Σ7 (21-30)[0001] symmetric tilt boundary", "note": "In our r²SCAN single points the ω phase lies about 15 meV an atom below hcp, so an ω-like core would be favoured. Few or none of the search's random starts led straight to this form, so a lower one may well exist. With all its atoms free, the cleaved cell's thin grains or its second boundary changed, and r²SCAN's work of separation was 2.61 J/m². So the half of it around that boundary was held, which can leave the work a few per cent high. The grains are distorted even in their middles (an atom's neighbours lie up to 0.22 Å from their places), so the two boundaries interact. ", "r²SCAN": 0.02}, {"member": "(21-31) twin boundary", "note": "In our r²SCAN single points the ω phase lies about 15 meV an atom below hcp, so an ω-like core would be favoured. The grains are distorted even in their middles (an atom's neighbours lie up to 0.22 Å from their places), so the two boundaries interact. 57% of the cell's atoms fit neither grain, so this is a wide layer, perhaps of another phase, whose energy needn't be a sharp boundary's and may depend on the cell.", "r²SCAN": 0.04}, {"member": "(11-24)[1-100] symmetric tilt boundary", "note": "In our r²SCAN single points the ω phase lies about 15 meV an atom below hcp, so an ω-like core would be favoured. A lower candidate was set aside, since its grains had distorted to their middles or its relaxation hadn't ended. With all its atoms free, the cleaved cell's thin grains or its second boundary changed, and r²SCAN's work of separation was 2.90 J/m². So the half of it around that boundary was held, which can leave the work a few per cent high. The grains are distorted even in their middles (an atom's neighbours lie up to 0.15 Å from their places), so the two boundaries interact. 54% of the cell's atoms fit neither grain, so this is a wide layer, perhaps of another phase, whose energy needn't be a sharp boundary's and may depend on the cell.", "r²SCAN": 0.17}, {"member": "(21-32) twin boundary", "note": "In our r²SCAN single points the ω phase lies about 15 meV an atom below hcp, so an ω-like core would be favoured.", "r²SCAN": 0.03}, {"member": "(30-31)[1-210] symmetric tilt boundary", "note": "In our r²SCAN single points the ω phase lies about 15 meV an atom below hcp, so an ω-like core would be favoured. Few or none of the search's random starts led straight to this form, so a lower one may well exist. With all its atoms free, the cleaved cell's thin grains or its second boundary changed, and r²SCAN's work of separation was 2.46 J/m². So the half of it around that boundary was held, which can leave the work a few per cent high. The grains are distorted even in their middles (an atom's neighbours lie up to 0.21 Å from their places), so the two boundaries interact. ", "r²SCAN": 0.06}, {"member": "(21-33) twin boundary", "note": "In our r²SCAN single points the ω phase lies about 15 meV an atom below hcp, so an ω-like core would be favoured. The grains are distorted even in their middles (an atom's neighbours lie up to 0.16 Å from their places), so the two boundaries interact. ", "r²SCAN": 0.15}, {"member": "(30-32)[1-210] symmetric tilt boundary", "note": "In our r²SCAN single points the ω phase lies about 15 meV an atom below hcp, so an ω-like core would be favoured. Few or none of the search's random starts led straight to this form, so a lower one may well exist. The grains are distorted even in their middles (an atom's neighbours lie up to 0.15 Å from their places), so the two boundaries interact. ", "r²SCAN": -0.01}, {"member": "(21-34) twin boundary", "note": "In our r²SCAN single points the ω phase lies about 15 meV an atom below hcp, so an ω-like core would be favoured. The grains are distorted even in their middles (an atom's neighbours lie up to 0.16 Å from their places), so the two boundaries interact. 56% of the cell's atoms fit neither grain, so this is a wide layer, perhaps of another phase, whose energy needn't be a sharp boundary's and may depend on the cell.", "r²SCAN": 0.06}, {"member": "(22-41)[1-100] symmetric tilt boundary", "note": "In our r²SCAN single points the ω phase lies about 15 meV an atom below hcp, so an ω-like core would be favoured. The grains are distorted even in their middles (an atom's neighbours lie up to 0.18 Å from their places), so the two boundaries interact. 52% of the cell's atoms fit neither grain, so this is a wide layer, perhaps of another phase, whose energy needn't be a sharp boundary's and may depend on the cell.", "r²SCAN": 0.07}, {"member": "Σ13 (31-40)[0001] symmetric tilt boundary", "note": "In our r²SCAN single points the ω phase lies about 15 meV an atom below hcp, so an ω-like core would be favoured. With all its atoms free, the cleaved cell's thin grains or its second boundary changed, and r²SCAN's work of separation was 2.62 J/m². So the half of it around that boundary was held, which can leave the work a few per cent high. The grains are distorted even in their middles (an atom's neighbours lie up to 0.17 Å from their places), so the two boundaries interact. 53% of the cell's atoms fit neither grain, so this is a wide layer, perhaps of another phase, whose energy needn't be a sharp boundary's and may depend on the cell.", "r²SCAN": 0.06}, {"member": "(31-41) twin boundary", "note": "In our r²SCAN single points the ω phase lies about 15 meV an atom below hcp, so an ω-like core would be favoured. Few or none of the search's random starts led straight to this form, so a lower one may well exist. The grains are distorted even in their middles (an atom's neighbours lie up to 0.17 Å from their places), so the two boundaries interact. 59% of the cell's atoms fit neither grain, so this is a wide layer, perhaps of another phase, whose energy needn't be a sharp boundary's and may depend on the cell.", "r²SCAN": 0.09}, {"member": "(30-34)[1-210] symmetric tilt boundary", "note": "In our r²SCAN single points the ω phase lies about 15 meV an atom below hcp, so an ω-like core would be favoured. The grains are distorted even in their middles (an atom's neighbours lie up to 0.14 Å from their places), so the two boundaries interact. ", "r²SCAN": 0.06}, {"member": "(31-42) twin boundary", "note": "In our r²SCAN single points the ω phase lies about 15 meV an atom below hcp, so an ω-like core would be favoured. The grains are distorted even in their middles (an atom's neighbours lie up to 0.20 Å from their places), so the two boundaries interact. 58% of the cell's atoms fit neither grain, so this is a wide layer, perhaps of another phase, whose energy needn't be a sharp boundary's and may depend on the cell.", "r²SCAN": 0.09}, {"member": "(22-43)[1-100] symmetric tilt boundary", "note": "In our r²SCAN single points the ω phase lies about 15 meV an atom below hcp, so an ω-like core would be favoured. The grains are distorted even in their middles (an atom's neighbours lie up to 0.16 Å from their places), so the two boundaries interact. 50% of the cell's atoms fit neither grain, so this is a wide layer, perhaps of another phase, whose energy needn't be a sharp boundary's and may depend on the cell.", "r²SCAN": 0.07}, {"member": "(31-43) twin boundary", "note": "In our r²SCAN single points the ω phase lies about 15 meV an atom below hcp, so an ω-like core would be favoured. With all its atoms free, the cleaved cell's thin grains or its second boundary changed, and r²SCAN's work of separation was 2.37 J/m². So the half of it around that boundary was held, which can leave the work a few per cent high. The grains are distorted even in their middles (an atom's neighbours lie up to 0.21 Å from their places), so the two boundaries interact. 56% of the cell's atoms fit neither grain, so this is a wide layer, perhaps of another phase, whose energy needn't be a sharp boundary's and may depend on the cell.", "r²SCAN": 0.07}, {"member": "(31-44) twin boundary", "note": "In our r²SCAN single points the ω phase lies about 15 meV an atom below hcp, so an ω-like core would be favoured. Few or none of the search's random starts led straight to this form, so a lower one may well exist. With all its atoms free, the cleaved cell's thin grains or its second boundary changed, and r²SCAN's work of separation was 2.43 J/m². So the half of it around that boundary was held, which can leave the work a few per cent high. The grains are distorted even in their middles (an atom's neighbours lie up to 0.20 Å from their places), so the two boundaries interact. 55% of the cell's atoms fit neither grain, so this is a wide layer, perhaps of another phase, whose energy needn't be a sharp boundary's and may depend on the cell.", "r²SCAN": 0.05}, {"member": "Σ19 (32-50)[0001] symmetric tilt boundary", "note": "In our r²SCAN single points the ω phase lies about 15 meV an atom below hcp, so an ω-like core would be favoured. Few or none of the search's random starts led straight to this form, so a lower one may well exist. A lower candidate was set aside, since its grains had distorted to their middles or its relaxation hadn't ended. With all its atoms free, the cleaved cell's thin grains or its second boundary changed, and r²SCAN's work of separation was 2.81 J/m². So the half of it around that boundary was held, which can leave the work a few per cent high. The grains are distorted even in their middles (an atom's neighbours lie up to 0.20 Å from their places), so the two boundaries interact. ", "r²SCAN": 0.04}, {"member": "(32-51) twin boundary", "note": "In our r²SCAN single points the ω phase lies about 15 meV an atom below hcp, so an ω-like core would be favoured. The grains are distorted even in their middles (an atom's neighbours lie up to 0.13 Å from their places), so the two boundaries interact. ", "r²SCAN": 0.07}, {"member": "(32-52) twin boundary", "note": "In our r²SCAN single points the ω phase lies about 15 meV an atom below hcp, so an ω-like core would be favoured. Few or none of the search's random starts led straight to this form, so a lower one may well exist. A lower candidate was set aside, since its grains had distorted to their middles or its relaxation hadn't ended. With all its atoms free, the cleaved cell's thin grains or its second boundary changed, and r²SCAN's work of separation was 2.45 J/m². So the half of it around that boundary was held, which can leave the work a few per cent high. The grains are distorted even in their middles (an atom's neighbours lie up to 0.25 Å from their places), so the two boundaries interact. ", "r²SCAN": 0.04}, {"member": "Σ7 (41-50)[0001] symmetric tilt boundary", "note": "In our r²SCAN single points the ω phase lies about 15 meV an atom below hcp, so an ω-like core would be favoured. Few or none of the search's random starts led straight to this form, so a lower one may well exist. With all its atoms free, the cleaved cell's thin grains or its second boundary changed, and r²SCAN's work of separation was 2.58 J/m². So the half of it around that boundary was held, which can leave the work a few per cent high. The grains are distorted even in their middles (an atom's neighbours lie up to 0.31 Å from their places), so the two boundaries interact. 69% of the cell's atoms fit neither grain, so this is a wide layer, perhaps of another phase, whose energy needn't be a sharp boundary's and may depend on the cell.", "r²SCAN": 0.08}, {"member": "(32-53) twin boundary", "note": "In our r²SCAN single points the ω phase lies about 15 meV an atom below hcp, so an ω-like core would be favoured. Few or none of the search's random starts led straight to this form, so a lower one may well exist. A lower candidate was set aside, since its grains had distorted to their middles or its relaxation hadn't ended. The grains are distorted even in their middles (an atom's neighbours lie up to 0.18 Å from their places), so the two boundaries interact. ", "r²SCAN": 0.0}]}]}